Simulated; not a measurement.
{"formula": "Ti3Sn", "space_group": "Cmcm", "property": "electric field gradients and quadrupole couplings", "method": {"name": "r²SCAN", "program": "dft", "known_error": "In our tests on 74 crystals, none a known magnet or with a U, 83 quadrupole couplings lay typically 10% from the measured ones, but small ones can be far off, and in four salts with nearly degenerate d orbitals Fe's Mössbauer splittings were mostly 1.6 to 3 times too large."}, "notes": ["The gradients are for atoms at rest. Vzz is the tensor's principal value of largest size. A coupling is the size of eQVzz/h, for the isotope's tabulated quadrupole moment Q (Stone, IAEA, INDC(NDS)-0833, 2021). A site's number counts its element's sites in the structure's order.", "Spin–orbit coupling is left out, which can move the gradients at and beside Sn. In our tests it moved some heavy elements' by next to nothing, and Bi's in Bi₂Se₃ by over half.", "The remaining notes are on the crystal's structure and ground state.", "r²SCAN can give a metal moments that are too large, or that the real one lacks, and can choose the wrong order."], "caution": "Some of these results are doubtful; see the notes after them.", "values": {"sites": {"Ti1": {"Vzz_1e21_V_per_m2": -3.99, "asymmetry": 0.74, "Vzz_axis": "along b", "isotope": "49Ti", "quadrupole_coupling_size_MHz": 23.8, "highest_NQR_line_MHz": 4.81}, "Ti2": {"Vzz_1e21_V_per_m2": 2.22, "asymmetry": 0.54, "Vzz_axis": "towards a neighbouring Sn", "isotope": "49Ti", "quadrupole_coupling_size_MHz": 13.2, "highest_NQR_line_MHz": 2.75}, "Sn": {"Vzz_1e21_V_per_m2": 2.86, "asymmetry": 0.01}}}, "structure": {"cell": {"a": 5.736, "b": 10.628, "c": 4.739}, "sites": [["Ti", "4c", 0, 0.1826, 0.25], ["Ti", "8g", 0.2365, 0.9283, 0.25], ["Sn", "4c", 0, 0.6667, 0.25]], "relaxed_in": "r²SCAN", "starting_structure": "a calculated one from the Materials Project"}, "ground_state": {"method": "r²SCAN", "program": "dft", "energy_above_hull_meV_per_atom": 5, "magnetic_order": "antiferromagnetic"}, "notes_on_the_results": {"notes": ["At Sn, a coarser mesh of k-points may change the gradient by up to a quarter, or by 0.04 × 10²¹ V/m² where it is small.", "The gradients are those of the magnetic state, whose order, uneven filling of the orbitals or slight distortion can give a site a gradient or an asymmetry that the structure's symmetry forbids. Where it makes a site's atoms differ, the largest is given. Vzz runs from +1.46 to +2.22 at Ti2. An NQR line leaves out the hyperfine field of that order, which would split it.", "The remaining notes are on the crystal's structure and ground state.", "The crystal lies 5 meV per atom above another structure of this formula, one built by analogy in space group Pm-3n.", "In its magnetic order, a distortion strains the crystal by up to 0.9% and shifts atoms by up to 0.08 Å, which is averaged out in the structure that is given."]}, "run_times": {"this_property": ["r²SCAN single point with electric field gradients, 2 runs (16 atoms, spin-polarised): 1.7 min (700 k-points) and 2.2 min (320 k-points) on 16 vCPUs."]}}